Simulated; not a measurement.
{"formula": "CsAsSe2", "space_group": "Pbca", "property": "point defect", "of": {"defect": "Ni on As's site"}, "method": {"name": "r²SCAN+rVV10 supercell at one k-point, searched from several starting structures in PBEsol, corrected for its size, and set against HSE06's band edges", "program": "VASP 6.6.1, with our DFT code for the band edges and the permittivity, and pydefect 0.10.1 for the correction", "known_error": "Twenty-nine levels of Ti to Cu, nearly all in tetrahedral semiconductors, were 0.2 eV from measured ones on average, but both in gaps of over 3.5 eV were 0.8 too high; formation energies were 0.5 eV off for Schottky and Frenkel pairs, nearly all in halides, and a like calculation of neutral oxygen vacancies was 0.8 eV off."}, "notes": ["Charges from +3 to −3 were calculated, in a supercell of 64 atoms whose images lie 11.8 Å apart. There, at one mean-value k-point, away from Γ, VASP relaxed 39 defect structures with PBEsol, and then, with r²SCAN+rVV10, the best at each charge that the defect held. A relaxation stops, often at its first step in the second functional, once it is predicted to gain under 4 meV more in the first or 8 meV in the second, and that gain is counted. One that runs out of steps may have up to 50 meV left. The size correction (after Kumagai and Oba) uses a static permittivity of 6.9 to 9.1 by axis.", "The remaining notes are on the crystal's structure and ground state.", "A real form can lie above another if it is made at high pressure or temperature. DFT can also misrank two forms, as r²SCAN puts rutile above anatase, and hcp Co above bcc.", "The gap in r²SCAN+rVV10 is typically 20 to 30% too narrow, by our tests."], "values": {"host_band_gap_eV": 2.0, "stable_charges": [0, -1, -2], "transition_levels": [{"charges": "0/-1", "above_valence_band_eV": 0.53, "below_conduction_band_eV": 1.47}, {"charges": "-1/-2", "above_valence_band_eV": 1.88, "below_conduction_band_eV": 0.12}], "formation_energy_with_fermi_level_at_valence_band_top_eV": {"+2": 2.11, "+1": 1.68, "0": 1.58, "-1": 2.11, "-2": 3.99, "-3": 6.54}, "formation_energy_with_fermi_level_in_mid_gap_eV": 1.11, "growth_for_these_energies": {"favours_the_defect": "most", "chemical_potentials_from_elements_at_0_K_eV": {"Ni": -0.63, "As": -0.19}, "in_equilibrium_with": ["solid Cs₃AsSe₄ from the Materials Project", "solid NiSe₂ from the Materials Project", "solid NiAsSe from the Materials Project"]}, "unpaired_electrons": {"0": null, "-1": 2, "-2": 1}, "capture_of_a_carrier": {"charge_before": 0, "captures": "electron", "zero_phonon_line_eV": 1.47, "relaxation_energy_eV": 0.33, "mean_phonon_energy_meV": 15, "huang_rhys_factor": 21.5, "classical_barrier_to_nonradiative_capture_eV": 0.99, "emission_peak_if_radiative_eV": 1.14, "emission_width_at_300_K_eV": 0.31}}, "structure": {"cell": {"a": 6.806, "b": 9.651, "c": 16.533}, "sites": [["Cs", "8c", 0.1352, 0.1953, 0.0767], ["As", "8c", 0.2379, 0.0294, 0.2847], ["Se", "8c", 0.0155, 0.6323, 0.7153], ["Se", "8c", 0.1353, 0.029, 0.4184]], "relaxed_in": "r²SCAN+rVV10", "starting_structure": "a measured one from the Crystallography Open Database"}, "ground_state": {"method": "r²SCAN+rVV10", "program": "our DFT code", "energy_above_hull_meV_per_atom": 7, "magnetic_order": "none"}, "notes_on_the_results": {"notes": ["Aligned by the mean electrostatic potential, HSE06's valence-band top lies 0.20 eV below r²SCAN+rVV10's, and its conduction-band bottom 0.25 eV above r²SCAN+rVV10's, whose gap is 1.54 eV with the supercell's settings. Unless it is said below, a deep level stays put while those edges move, so its depth changes by that edge's shift.", "No positive state was found to be stable in the gap (though the crossing (+1/0) lies only 0.10 eV inside the valence band).", "At a charge of −1, with two unpaired electrons and 75% of the atoms' spin on one Ni, it has 3 Se at 2.24 to 2.35 Å, where As had 3 Se at 2.32 to 2.46 Å, and lies 0.6 Å off the site. At a charge of −2, with one unpaired electron and 83% of the atoms' spin on one Ni, it has 3 Se at 2.26 to 2.30 Å, where As had 3 Se at 2.32 to 2.46 Å, and lies 1.0 Å off the site. At a charge of 0, with three unpaired electrons and 57% of the atoms' spin on one Ni, it has 3 Se at 2.18 to 2.30 Å, where As had 3 Se at 2.32 to 2.46 Å, and lies 0.8 Å off the site.", "At a charge of 0 the defect can capture an electron from the conduction-band bottom, which frees 1.47 eV. The atoms then move, by 6.0 amu^½ Å in mass-weighted distance, and give 0.33 eV to phonons, so the emission peaks at 1.14 eV. Of that relaxation, 0.09 eV is the correction for the cell's size, mostly for the ions' polarisation beyond it. The motion and its forces are only those within the cell. By the forces that set off that motion, the phonons' mean energy is 15 meV, and so the Huang–Rhys factor is 22. That makes the band 0.17 eV wide at half its height in the cold, and 0.31 eV at 300 K. The two states' parabolas cross 0.99 eV up, which is the classical barrier to capture without light. Any error in HSE06's gap passes into these energies. Stiff modes rule the phonons' mean energy, so the Huang–Rhys factor is a lower bound. This isn't the light of a transition within Ni's own d or f shells, which wasn't calculated. The electron is taken from its band's edge, though by this method it first traps itself in this crystal, by 0.20 eV, which would lower the zero-phonon line by as much. In our tests in GaN, this method's emission peaks were 0.15 to 0.9 eV too low.", "At a charge of 0, −1, −2 and −3 at least one starting structure didn't settle, or rearranged the whole cell, and is left out. Where Ni has a partly filled d or f shell, its levels are less sure, since r²SCAN misplaces such a shell. The spin isn't settled, since with one unpaired electron the charge of 0 lies only about 0.09 eV higher than with three. That near the conduction-band bottom, and at so high a charge, (−1/−2) may not lie in the gap at all, given the error of the correction for the cell's size.", "At a charge of −3, where it isn't stable, the last carriers may be the band's own, which only so small a cell holds near the defect. The size correction reaches 1.7 eV, so the energy at a charge of −3 is less sure. The level (−1/−2) lies inside r²SCAN's own conduction band, and would leave the gap if it moved with that edge to HSE06's. By this method, the last electron at a charge of −2 is bound hardly more deeply, if at all, than one that traps itself in the perfect crystal, which gains 0.20 eV with its self-interaction avoided. So it may belong or pass to the host, and that charge may not be stable. Only the nearest neighbours are listed, so longer bonds may be left out.", "The remaining notes are on the crystal's structure and ground state.", "The crystal lies 7 meV per atom above another structure of this formula, a measured one (COD 2208447) in space group P2_1/c."]}, "run_times": {"this_property": ["Our DFT code, r²SCAN single point (32 atoms, 12 k-points): 24 s on 4 vCPUs (AMD EPYC).", "Our DFT code, r²SCAN single point (32 atoms, 40 k-points): 21 s on 16 vCPUs (AMD EPYC).", "Our DFT code, r²SCAN single point with band energies, 3 runs (32 atoms): from 23 s (12 k-points, bands at 18 k-points) to 31 s (12 k-points, bands at 39 k-points) on 16 vCPUs, summing to 80 s.", "Our DFT code, HSE06 single point with band energies (32 atoms, 6 k-points, bands at 2 k-points): 4.2 min on 32 vCPUs (Intel Xeon).", "Our DFT code, r²SCAN DFPT Γ-point phonons, permittivity and Born charges with their ground state (32 atoms, 18 k-points, further k-points of its own for the field's response): 8.1 min on 16 vCPUs (Intel Xeon).", "pydefect, finite-size charge corrections, 45 runs: 1 to 4 s each on 4 vCPUs (AMD EPYC), summing to 1.9 min.", "Its runs, timed or not, include those on the perfect crystal, and any on an element, but not those behind its hull of competing phases."]}}